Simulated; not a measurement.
{"formula": "LaAgSb2", "space_group": "P4/nmm", "property": "relaxed structure and ground state", "method": {"name": "optB88-vdW", "program": "VASP 6.6.1", "in_general": "The crystal is relaxed with density functional theory in VASP, a plane-wave PAW code, using optB88-vdW, a nonlocal van der Waals functional, with spin. DFT starts from a learned potential's guess (PET-MAD or PET-OMat) where that lies near the starting structure, and from the starting structure too where the guess goes far. A few collinear magnetic orders are tried wherever a moment survives, and the relaxation keeps the starting symmetry unless such an order lowers it. All this is at 0 K, for perfectly ordered crystals, without zero-point energy, spin–orbit coupling or a Hubbard U. VASP gives the energies, forces and stresses, and our own optimiser moves the atoms and the cell, with the stress corrected for the finite cutoff."}, "values": {"volume_Å3_per_atom": 26.88, "density_g_per_cm3": 7.57, "formation_energy_eV_per_atom": -0.748, "band_gap_eV": 0.0, "magnetic_order": "none"}, "structure": {"origin_choice": 2, "cell": {"a": 4.439, "c": 10.912}, "sites": [["La", "2c", 0.25, 0.25, 0.2597], ["Ag", "2a", 0.75, 0.25, 0], ["Sb", "2b", 0.75, 0.25, 0.5], ["Sb", "2c", 0.25, 0.25, 0.8284]], "relaxed_in": "optB88-vdW", "starting_structure": "a calculated one from the Materials Project", "before_relaxation": {"space_group": "P4/nmm", "origin_choice": 2, "cell": {"a": 4.403, "c": 11.067}, "sites": [["La", "2c", 0.25, 0.25, 0.263], ["Ag", "2a", 0.75, 0.25, 0], ["Sb", "2b", 0.75, 0.25, 0.5], ["Sb", "2c", 0.25, 0.25, 0.8333]]}}, "notes_on_the_results": {"notes": ["Relaxed LaAgSb₂: space group P4/nmm, 8 atoms in the primitive cell, 26.88 Å³ per atom, 7.57 g/cm³", "Neighbours: La has 8 Sb (4 at 3.28 and 4 at 3.44 Å) and 4 Ag at 3.60 Å [distorted cuboctahedron]. Ag has 4 Sb at 2.90 Å, 4 Ag at 3.14 Å and 4 La at 3.60 Å. Sb1 has 4 Sb at 3.14 Å and 4 La at 3.44 Å. Sb2 has 4 Ag at 2.90 Å and 4 La at 3.28 Å.", "Formation energy: −0.748 eV per atom, from double hcp La (space group P6_3/mmc), fcc Ag (space group Fm-3m) and rhombohedral Sb (space group R-3m).", "Magnetism: no moments. No lower state came from starting with parallel spins.", "Band gap (optB88-vdW): none, so it is a metal. Its electrons could fill whole bands, but these overlap the next by at least 0.81 eV. The density of states at the Fermi level, averaged over about 0.1 eV, is 0.29 per eV per atom."]}, "run_times": {"this_calculation": ["VASP, optB88-vdW single point, 4 runs (8 atoms): from 64 s (100 k-points, light settings) to 2.4 min (256 k-points) on 16 vCPUs (AMD EPYC), summing to 7.0 min.", "The learned potential PET-OMat, finite-difference Hessian to precondition DFT's relaxation, 2 runs (8 atoms): 10 s each on 4 vCPUs (Intel Xeon).", "VASP, optB88-vdW relaxation, 2 runs (8 atoms, 4 steps): 4.6 min (100 k-points) and 6.4 min (256 k-points) on 16 vCPUs (AMD EPYC).", "VASP, optB88-vdW single point with band energies (8 atoms, 200 k-points, bands at 311 k-points): 19 min on 16 vCPUs (AMD EPYC).", "Together these used 9.8 vCPU-hours."]}}